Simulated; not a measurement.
{"formula": "In2Te2S", "space_group": "Imm2", "property": "phonon spectrum", "method": {"name": "harmonic phonons by finite displacements in r²SCAN+rVV10", "program": "The DFT code for the forces and phonopy 4.13 for the interpolation, with our own scripts for the force constants and sums", "known_error": "In our tests of r²SCAN on insulators without moments, the highest optical frequency at Γ, without any longitudinal shift, was typically 1.3% from the measured one (91 crystals) and the entropy at 298 K 1.2% (62), with nine in ten within about 6 and 4%, but one soft polar mode was 30% too low."}, "notes": ["The force constants are from frozen waves at 5 distinct wavevectors, on a superlattice that is at least 8 Å across.", "The LO–TO splitting is from Born charges and ε∞ found by perturbation theory with r²SCAN.", "The optical frequencies at Γ are without the shift of the longitudinal modes.", "The sums over the modes are given whether or not the crystal survives to each temperature, and leave out anharmonicity and thermal expansion.", "An instability between the calculated wavevectors could be missed, as could a weak one to a uniform strain.", "The Debye temperature is that of a Debye spectrum with the same mean frequency, and can lie far from the usual one, which rests on the sound waves.", "The dispersion's lines are in the reciprocal axes of the conventional cell, and run from Γ up to the wave that doubles the primitive cell. A point with * is interpolated, which is least sure for the lowest branches, and can make a real mode imaginary. At ζ = 0 the longitudinal modes have their shift for that direction. On a superlattice under 10 Å across, a low mode with * can be off by half or more, as one was in our test of HfVGe. Here the interpolation may well make the lowest modes too soft.", "Wavevectors q are in the reciprocal axes of the conventional cell. After ≡ comes the shortest equivalent one.", "The values leave out spin–orbit coupling.", "The remaining notes are on the crystal's structure and ground state.", "The gap in r²SCAN+rVV10 is typically 20 to 30% too narrow, by our tests.", "With spin–orbit coupling a gap in r²SCAN+rVV10 is usually too narrow, so it needn't be nearer the real one than the gap without."], "caution": "Some of these results are doubtful; see the notes after them.", "structure": {"cell": {"a": 4.362, "b": 12.73, "c": 5.889}, "sites": [["In", "4d", 0, 0.1507, 0], ["Te", "4d", 0, 0.3532, 0.1906], ["S", "2a", 0, 0, 0.2505]], "relaxed_in": "r²SCAN+rVV10", "starting_structure": "a calculated one, made by putting other elements into a structure from the Materials Project or the Crystallography Open Database and relaxing it with the learned potential PET-OMat"}, "values": {"has_imaginary_modes": false, "highest_frequency_cm-1": 359, "optical_frequencies_at_gamma_cm-1": [47, 63, 65, 87, 125, 141, 145, 149, 163, 164, 306, 333], "highest_longitudinal_frequency_at_gamma_cm-1": 359, "frequencies_at_zone_boundary_cm-1": {"q = (0, 0, 1) ≡ (0, 1, 0)": [20, 29, 43, 51, 62, 65, 70, 118, 141, 146, 155, 157, 179, 307, 354], "q = (1/2, 0, 1/2)": [32, 36, 49, 69, 69, 79, 100, 136, 142, 150, 154, 160, 168, 304, 334], "q = (0, 1/2, 1/2)": [33, 34, 36, 41, 63, 65, 80, 133, 143, 143, 146, 170, 172, 312, 335], "q = (1/2, 1/2, 0)": [47, 51, 52, 61, 67, 80, 93, 140, 140, 151, 152, 168, 169, 306, 331]}, "dispersion_cm-1": {"(ζ, 0, 0)": {"ζ = 0": [0, 0, 0, 47, 65, 77, 87, 125, 145, 149, 163, 164, 171, 306, 333], "ζ = 1/4*": [24, 26, 46, 57, 71, 79, 94, 127, 145, 149, 159, 162, 173, 306, 331], "ζ = 1/2*": [41, 53, 54, 61, 63, 81, 96, 140, 142, 151, 151, 165, 171, 306, 331], "ζ = 3/4*": [21, 48, 49, 57, 59, 79, 82, 123, 147, 151, 151, 162, 174, 306, 342], "ζ = 1": [20, 29, 43, 51, 62, 65, 70, 118, 141, 146, 155, 157, 179, 307, 354]}, "(0, ζ, 0)": {"ζ = 0": [0, 0, 0, 47, 63, 65, 87, 125, 141, 145, 150, 164, 168, 306, 359], "ζ = 1/4*": [10, 15, 26, 46, 63, 64, 84, 123, 141, 145, 151, 163, 170, 306, 358], "ζ = 1/2*": [17, 27, 44, 46, 61, 63, 77, 120, 141, 146, 152, 162, 174, 306, 357], "ζ = 3/4*": [20, 30, 44, 52, 62, 63, 71, 118, 141, 146, 153, 159, 177, 307, 355], "ζ = 1": [20, 29, 43, 51, 62, 65, 70, 118, 141, 146, 155, 157, 179, 307, 354]}, "(0, 0, ζ)": {"ζ = 0": [0, 0, 0, 47, 63, 65, 90, 125, 141, 145, 149, 163, 180, 316, 333], "ζ = 1/4*": [19, 22, 28, 44, 59, 63, 86, 130, 142, 145, 147, 165, 178, 316, 332], "ζ = 1/2*": [30, 35, 36, 43, 50, 64, 85, 141, 141, 143, 143, 166, 176, 313, 334], "ζ = 3/4*": [26, 31, 40, 48, 51, 64, 83, 129, 141, 145, 150, 161, 177, 309, 346], "ζ = 1": [20, 29, 43, 51, 62, 65, 70, 118, 141, 146, 155, 157, 179, 307, 354]}}, "density_of_states": {"bin_width_cm-1": 20, "percent_of_modes": [1, 10, 14, 14, 8, 0, 7, 20, 13, 0, 0, 0, 0, 0, 0, 7, 5, 1]}, "mean_frequency_cm-1": 130, "mean_frequency_by_element_cm-1": {"In": 116, "Te": 104, "S": 211}, "debye_temperature_of_the_mean_frequency_K": 249, "widest_gap_cm-1": 124, "branch_groups": [{"branches": 7, "range_cm-1": [0, 100], "kinetic_energy_percent": {"In": 42, "Te": 41, "S": 17}}, {"branches": 6, "range_cm-1": [118, 180], "kinetic_energy_percent": {"Te": 52, "In": 45}}, {"branches": 1, "range_cm-1": [304, 316], "kinetic_energy_percent": {"S": 76, "In": 24}}, {"branches": 1, "range_cm-1": [330, 359], "kinetic_energy_percent": {"S": 84, "In": 16}}], "zero_point_energy_meV_per_atom": 24.2, "vibrational_free_energy_meV_per_atom": {"50 K": 22, "100 K": 15, "200 K": -14, "298 K": -53, "600 K": -218, "1000 K": -497}, "vibrational_entropy_J_per_K_mol_atoms": {"50 K": 9.0, "100 K": 19.6, "200 K": 34.0, "298 K": 43.3, "600 K": 60.4, "1000 K": 73.0}, "isochoric_heat_capacity_J_per_K_mol_atoms": {"50 K": 11.8, "100 K": 18.5, "200 K": 22.7, "298 K": 23.8, "600 K": 24.7, "1000 K": 24.8}, "isochoric_specific_heat_at_298_K_J_per_g_K": 0.231, "mean_on_site_force_constant_N_per_m": {"In": 129, "Te": 101, "S": 112}, "rms_displacement_along_one_axis_at_298_K_Å": null, "rms_displacement_along_one_axis_at_0_K_Å": null, "rms_displacement_by_axis_at_298_K_Å": null}, "ground_state": {"method": "r²SCAN+rVV10", "program": "dft", "energy_above_hull_meV_per_atom": 45, "magnetic_order": "none"}, "notes_on_the_results": {"notes": ["No mode is imaginary at the wavevectors that were calculated. Between them the interpolation dips to 10i cm⁻¹ in a few modes, which is probably its own error. Calculated directly at q = (1/6, 0, 1/6), where it gave 9i, the lowest mode is 20 cm⁻¹.", "The zone's boundary is listed only where a wave doubles the cell. The softest mode there has 50% of its kinetic energy on Te and 50% on In, and moves the atoms mostly along a.", "The displacements are unsettled and may be far off, and the sums at 50 to 200 K are less sure than the rest, since they rest on the longest waves, which the interpolation makes too soft."]}, "run_times": {"this_property": ["r²SCAN+rVV10 single point, 12 runs (5 atoms): from 26 s to 37 s (both of those: 192 k-points) on 4 vCPUs (AMD EPYC), summing to 5.7 min.", "r²SCAN+rVV10 single point, 39 runs: from 10 s (10 atoms, 96 k-points) to 47 s (30 atoms, 30 k-points) on 16 vCPUs (AMD EPYC), summing to 12 min.", "r²SCAN DFPT permittivity and Born charges with their ground state (5 atoms, 144 k-points, 576-point k-mesh for the density and further k-points of its own for the field's response): 40 s on 16 vCPUs (AMD EPYC).", "phonopy, phonon spectrum and thermal properties from given force constants (5 atoms): 2 s on 4 vCPUs (AMD EPYC).", "phonopy, phonon density of states from given force constants (5 atoms): 2 s on 4 vCPUs (AMD EPYC).", "phonopy, phonon dispersion from given force constants (5 atoms): 2 s on 4 vCPUs (AMD EPYC).", "Together these used 3.9 vCPU-hours."]}}